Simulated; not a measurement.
{"formula": "SrCaZn4", "space_group": "Imm2", "property": "optical response and colour of a metal", "method": {"name": "r²SCAN", "program": "dft", "known_error": "In our tests on 21 metals, its reflectance near 633 nm missed the measured one by 4 percentage points in the median, but by 19 to 28 in copper, TiN and AuAl₂, and in an earlier test by 38 in VN."}, "notes": ["The spectrum is that of independent particles, without local fields or spin–orbit coupling. The free electrons' damping isn't calculated, but taken as 0.1 eV. The transitions between bands are smeared by 0.1 eV, and their lifetimes, which would smooth peaks and dips, are left out.", "A reflectance is a flat surface's at normal incidence, and the colour is that of its mirror reflection in daylight. They and ε are means over polarisations. The film is free-standing and has that mean ε, and the sunlight is AM1.5G. The sphere is far smaller than the wavelength, and a value for a range is a mean over photon energy. The dip is the lowest clear local minimum from 390 to 750 nm, and its place is only rough.", "The lowest plasmon is taken as the first energy at which ε₁ rises through zero with an ε₂ under 2, or under 5 if that zero is sharp. The strongest peak of energy loss can lie far higher. Over 8 eV ε₁ often grazes zero, so the plasmon can be many eV wide, and another zero could have counted. Its energy hasn't been tested against measurement."], "structure": {"cell": {"a": 4.65, "b": 7.571, "c": 7.502}, "sites": [["Sr", "2a", 0, 0, 0], ["Ca", "2b", 0, 0.5, 0.1051], ["Zn", "4d", 0, 0.1819, 0.3984], ["Zn", "4d", 0, 0.3169, 0.7241]], "relaxed_in": "r²SCAN", "starting_structure": "a calculated one from the Alexandria database"}, "values": {"unscreened_plasma_energy_of_free_electrons_eV": 4.11, "least_unscreened_plasma_energy_over_polarisations_eV": 3.73, "polarisation_of_plasmon_and_onset": "along a", "lowest_plasmon_eV": 10.97, "interband_onset_eV": null, "reflectance_percent": {"450 nm": 63, "550 nm": 65, "633 nm": 64, "650 nm": 62}, "permittivity_at_633_nm": {"ε1": -7.7, "ε2": 22}, "dip_in_reflectance": {"wavelength_nm": 700, "reflectance_percent": 58}, "interband_ε2": {"0.5 eV": 75, "0.75 eV": 57, "1 eV": 31, "1.25 eV": 25, "1.5 eV": 18, "2 eV": 21, "3 eV": 7.9, "5 eV": 3.9}, "plasmonic_quality_−ε1/ε2_at_633_nm": 0.35, "colour_CIELAB": {"L*": 84, "a*": -1, "b*": 2, "C*": 2}, "sunlight_absorbed_by_an_opaque_piece_percent": 34, "daylight_through_a_10_nm_film_percent": 25, "width_of_hyperbolic_range_eV": 0.0, "absorption_of_a_small_sphere_in_water_um2_per_um3": {"400 to 700 nm": 21, "700 to 1350 nm": 5.7}, "mean_interband_ε2_from_800_to_2500_nm": 39}, "ground_state": {"method": "r²SCAN", "program": "dft", "energy_above_hull_meV_per_atom": 8, "magnetic_order": "none"}, "notes_on_the_results": {"notes": ["The free electrons' plasma energy is 4.11 eV (4.5 along a, 3.7 along b and 4.1 along c). The plasmon is given for light polarised along a, where the crystal conducts best. With the transitions between bands, the lowest plasmon lies at 10.97 eV, where that polarisation's ε₁ rises through zero and ε₂, with the free electrons' part, is 0.54.", "For light polarised along a, the ε₂ of the transitions between bands is already over 1 at 0.3 eV, the lowest energy that is looked at, so no onset is given. A clear window, in which it stays under 1 just above the plasmon, is looked for only where the plasmon lies under 5 eV.", "At 633 nm, depending on the polarisation, it reflects 68% along a, 59% along b and 64% along c, a contrast of 9 points.", "The absorption of a small sphere of it in water has no strong, clear peak between 0.5 and 5 eV, but rises to 116 μm² per μm³ by 5 eV. The sphere's plasmon needs ε₁ near −3.5 and a small ε₂.", "From 1.69 eV to 1.86 eV, ε₁ is negative for one polarisation and positive for another. But to count as hyperbolic it has to be larger in size than ε₂ in both, and no such range is 0.05 eV wide. Within that stretch it comes nearest at 1.80 eV, where ε is −9.6 + 16i along a, 1.3 + 21i along b and −0.55 + 24i along c."]}, "run_times": {"this_property": ["r²SCAN single point with independent-particle optics (6 atoms, 500 k-points, 250-point k-mesh for the optics, 84 bands, k·p interpolation between the k-points): 71 s on 4 vCPUs (AMD EPYC)."]}}